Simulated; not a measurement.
{"formula": "Au4Zn4Sn", "space_group": "I4/m", "property": "electric field gradients and quadrupole couplings", "method": {"name": "r²SCAN", "program": "dft", "known_error": "These runs use's own PAW data, which differ from the ground state's."}, "notes": ["The gradients are for atoms at rest. Vzz is the tensor's principal value of largest size. A coupling is the size of eQVzz/h, for the isotope's tabulated quadrupole moment Q (Stone, IAEA, INDC(NDS)-0833, 2021).", "Spin–orbit coupling is left out, which can move the gradients at and beside Au and Sn. In our tests it moved some heavy elements' by next to nothing, and Bi's in Bi₂Se₃ by over half."], "caution": "Some of these results are doubtful; see the notes after them.", "values": {"sites": {"Au": {"Vzz_1e21_V_per_m2": 5.06, "asymmetry": 0.72, "Vzz_axis": "at right angles to c", "isotope": "197Au", "quadrupole_coupling_size_MHz": 66.9, "highest_NQR_line_MHz": 36.2}, "Zn": {"Vzz_1e21_V_per_m2": 1.85, "asymmetry": 0.22, "isotope": "67Zn", "quadrupole_coupling_size_MHz": 5.46, "highest_NQR_line_MHz": 1.62}, "Sn": {"Vzz_1e21_V_per_m2": -0.35, "asymmetry": 0.0}}}, "structure": {"cell": {"a": 8.241, "c": 4.645}, "sites": [["Au", "8h", 0.2715, 0.3822, 0], ["Zn", "8h", 0.0681, 0.64, 0], ["Sn", "2a", 0, 0, 0]], "relaxed_in": "r²SCAN", "starting_structure": "a calculated one from the Alexandria database"}, "ground_state": {"method": "r²SCAN", "program": "dft", "energy_above_hull_meV_per_atom": 124, "magnetic_order": "none"}, "notes_on_the_results": {"notes": ["By Löwdin's projections in the DFT code, Au's d orbitals hold 9.76 electrons, and dxy + dx²−y² − (dxz + dyz)/2 − dz² is −0.02, with z along the axis of Vzz. These counts move charge from anions to cations, so they compare only between sites with like neighbours, and to about 0.03 electron. A positive imbalance makes Vzz more positive, but uneven p orbitals, which aren't counted, often outweigh it.", "The gradient at Au is less sure than the known error says. Those of linear gold(I) were 11 to 38% too small, and those of square-planar gold(III) up to 1.9 mm/s off, most of all where the measured one is near zero.", "At Zn and Sn, a coarser mesh of k-points may change the gradient by up to a quarter, or by 0.04 × 10²¹ V/m² where it is small."]}, "run_times": {"this_property": ["r²SCAN single point with electric field gradients (9 atoms, 2,592 k-points): 2.9 min on 4 vCPUs (Intel Xeon).", "r²SCAN single point with electric field gradients on a coarser k-mesh as a check (9 atoms, 1,215 k-points): 63 s on 4 vCPUs (Intel Xeon).", "r²SCAN single point (9 atoms, 648 k-points): 46 s on 4 vCPUs (Intel Xeon).", "Together these used 19 vCPU-minutes."]}}